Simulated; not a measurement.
{"property": "binding energies and charge levels of a defect pair", "host": "wurtzite ZnO", "formula": "ZnO", "space_group": "P6_3mc", "defect": "S on a site of O next to an interstitial Li", "symbol": "S_O–Li_i", "method": "The defects' values and the gaps are calculated by DFT, and not measured. The main ones are the hybrid HSE06's, with PBE0's and r²SCAN's beside them where those were obtained. The program is the DFT code, a plane-wave PAW code, at 420 eV, with one mean-value k-point in each supercell. In every functional the cell is held at r²SCAN's lattice, and the host's sites and the distances between them are r²SCAN's. At each charge r²SCAN relaxed many starts in the small cell (sites, bonds made or broken, spins and random moves), and the best of those in the main cell. HSE06 then relaxed the best few at the charges that might be stable, with further starts where a carrier might settle on one atom. PBE0, whose gap is wider, relaxed HSE06's lowest states again. Charged cells have Kumagai and Oba's correction (Phys. Rev. B 89, 195205), by our own code, with the static permittivity. Band edges are the perfect crystal's in the same functional, a hybrid's from a coarse mesh plus r²SCAN's change to a fine one, and they aren't shifted to the measured gap. As a check of the size, r²SCAN's lowest structures were relaxed again in the large cell. There is no spin–orbit coupling, dispersion term or vibrational energy. Each run's spin is collinear and fixed. Open shells with no net spin were tried only on dangling bonds in a covalent crystal, or where some moments had turned over by themselves. Holes on separate anions were mostly tried only with parallel spins, so their net spin is undecided.", "known_error": "Against 60 measured levels of pairs, most of them in Si and none a deep one in an oxide, this method's HSE06 missed by 0.09 eV on average and by at most 0.42, so close levels or spins may be in the wrong order, and 14 of the 60 came out metastable or at or beyond a band's edge. Against 18 measured binding energies HSE06 missed by 0.21 eV on average and by at most 0.74, nearly always binding too strongly. Other functionals' values weren't checked against measurements. Levels in wide-gap oxides and nitrides are probably less sure, since they move with the share of exact exchange. The large cell moved about 95% of r²SCAN's levels and bindings by 0.09 eV or less, though it tends to move a layered host's further. Searching 61 defects again, with three times the random moves, found a lower state in HSE06 for 5 of them, by 0.2 to 0.5 eV, and at 7 of 183 stable charges.", "definitions": "The two parts are nearest neighbours of their kinds of site, and an interstitial lies beside its partner or on an atom beside it. A binding energy is the separate parts' energy less the pair's, so it's positive where they attract. At a fixed charge the parts share it in the cheapest way that their counted states allow, which may leave a hole (h⁺) or an electron (e⁻) to the crystal. At a given Fermi level each has its own stable charge, and electrons come and go at that level. A neutral defect is the lowest of its neutral state and its charged ones with their carriers given to the crystal, at the band's edge or self-trapped. Each charge has the lowest sites, shape and spin that were found for it, so a level may join states on unlike sites. Levels are thermodynamic. Stable charges, structures and unlabelled values are HSE06's. A level at or just beyond an edge is of a localised state, and may lie inside the real gap, above all where HSE06's is too narrow. Another functional's values are for the same charges, from its own valence band, and may lie outside its own gap. They're left out where no such state was obtained in it, or its lowest isn't counted. A state isn't counted if a carrier has over 30% of its weight spread on the far half of the atoms, so shallow, hydrogen-like levels are missing, and such a donor or acceptor shows as charged across the gap. Nor is one in which the host breaks down at an extreme charge, by joining its anions with more holes than the parts bring or by further atoms leaving their sites, though most that have a milder charge's shape do count, as do most pairs with v_O at +2. Such states weren't searched in full. A state's energy is its cell's less the perfect cell's, with its electrons exchanged at the valence band's top and no reservoir for its atoms. Its nearest atoms are in Å from its middle. An atom's moment is the spin in its share of the cell, which can be a neighbour's dangling bond's. A small v is a vacancy.", "notes_with_values_in_HSE06_unless_they_name_another_method": ["Some of these results are doubtful; see the notes after them."], "band_gap_eV": {"HSE06": 2.53, "PBE0": 3.21, "r2SCAN": 1.24}, "binding_energies": {"at_fixed_charge": [{"reaction": "S_O(0) + Li_i(+1) → S_O–Li_i(+1)", "binding_eV": {"HSE06": 0.14, "PBE0": 0.14, "r2SCAN": 0.13, "r2SCAN_in_the_large_cell": 0.12}}], "by_fermi_level_in_HSE06": [{"fermi_level": "the valence band's top", "reaction": "S_O(+2) + Li_i(+1) + 2 e⁻ → S_O–Li_i(+1)", "binding_eV": {"HSE06": -0.02}}, {"fermi_level": "mid-gap", "reaction": "S_O(0) + Li_i(+1) → S_O–Li_i(+1)", "binding_eV": {"HSE06": 0.14}}, {"fermi_level": "the conduction band's bottom", "reaction": "S_O(0) + Li_i(+1) → S_O–Li_i(+1)", "binding_eV": {"HSE06": 0.14}}], "between_neutral_defects_in_HSE06": {"binding_eV": {"HSE06": 0.14}, "with_their_carriers_in_the_crystal": ["S_O–Li_i(+1)", "Li_i(+1)"]}}, "stable_charges_in_HSE06": [1], "charge_transition_levels": [], "parts_alone": {"S_O": {"stable_charges_in_HSE06": [2, 0], "charge_transition_levels": [{"transition": "(+2/0)", "above_valence_band_eV": {"HSE06": 0.08, "PBE0": 0.45}, "below_conduction_band_in_HSE06_eV": 2.45}], "levels_of_metastable_charges_between": [{"transition": "(+2/+1)", "above_valence_band_eV": {"HSE06": 0.19, "PBE0": 0.58}, "below_conduction_band_in_HSE06_eV": 2.34}]}, "Li_i": {"stable_charges_in_HSE06": [1], "charge_transition_levels": []}}, "states": [{"method": "HSE06", "charge": 3, "stable_for_fermi_levels_eV": null, "net_spin_μB": 0, "structure": "One O lies between the sites, with 1 S at 1.71 Å and 3 Zn at 1.99 to 2.30 Å. One Li lies between the sites, with 3 O at 1.91 to 1.94 Å, 6 Zn at 2.41 to 2.51 Å and 1 S at 2.70 Å. One S lies 0.47 Å from a 4-fold site of O, with 1 O at 1.71 Å, 4 Zn at 2.34 to 2.66 Å and 1 Li at 2.70 Å. A 4-fold site of O is empty, 1.06 Å from the O, 4.80 Å from the Li and 2.77 Å from the S. Of the host's other atoms, these have drawn together: Zn–O from 3.23 to 2.20 Å.", "energy_eV": {"HSE06": -543.044}, "of_which_Kumagai_Oba_correction_eV": 1.751}, {"method": "HSE06", "charge": 2, "stable_for_fermi_levels_eV": null, "net_spin_μB": 1, "structure": "One Li lies between the sites, with 3 O at 1.91 to 1.93 Å, 6 Zn at 2.43 to 2.49 Å and 1 S at 2.61 Å. One S lies on a 4-fold site of O, with 4 Zn at 2.31 to 2.34 Å and 1 Li at 2.61 Å. Those two atoms are 2.61 Å apart. Its largest moments, in μB, are 0.40 on S.", "energy_eV": {"HSE06": -543.021}, "of_which_Kumagai_Oba_correction_eV": 0.911}, {"method": "HSE06", "charge": 1, "stable_for_fermi_levels_eV": [0.0, 2.53], "net_spin_μB": 0, "structure": "One Li lies between the sites, with 3 O at 1.92 to 1.93 Å, 6 Zn at 2.41 to 2.49 Å and 1 S at 2.57 Å. One S lies on a 4-fold site of O, with 4 Zn at 2.26 to 2.28 Å and 1 Li at 2.57 Å. Those two atoms are 2.57 Å apart.", "energy_eV": {"HSE06": -543.445}, "of_which_Kumagai_Oba_correction_eV": 0.293, "nearest_atoms": ["Li 0.77 -0.45 0.93", "S -0.77 0.45 -0.93", "O -0.72 -1.40 1.68", "O 0.85 1.32 1.69", "O 2.34 -1.35 1.60", "Zn -2.63 1.52 -0.22", "Zn 1.05 1.65 -0.31", "Zn -0.90 -1.73 -0.31", "Zn -0.80 0.47 -3.20", "Zn -0.91 0.53 2.35", "Zn 2.53 -1.46 -0.43", "Zn 2.55 0.50 2.39", "Zn 0.84 -2.46 2.39", "O 2.49 0.46 -0.92", "O 0.85 -2.39 -0.92"], "next_state_found": {"method": "HSE06", "higher_by_eV": {"HSE06": 0.17}, "net_spin_μB": 0, "structure": "One S lies on a 4-fold site of O, with 4 Zn at 2.26 to 2.31 Å and 1 Li at 2.27 Å. One Li lies between the sites, with 3 O at 1.91 to 2.34 Å, 1 S at 2.27 Å and 6 Zn at 2.34 to 2.65 Å. Those two atoms are 2.27 Å apart."}}], "search": {"charges_tried": [-1, 0, 1, 2, 3, 4, 5], "r2SCAN_relaxations_in_the_small_cell": 367, "r2SCAN_relaxations_in_the_main_cell": 18, "HSE06_relaxations": 10}, "host_crystal": {"lattice": "relaxed in r²SCAN", "primitive_cell_Å": ["3.2351 0.0000 0.0000", "-1.6176 2.8017 0.0000", "0.0000 0.0000 5.2112"], "atoms_Å": ["Zn 0.0000 1.8678 5.2096", "Zn 1.6176 0.9339 2.6040", "O 0.0000 1.8678 1.9767", "O 1.6176 0.9339 4.5823"], "static_permittivity_in_r2SCAN_xx_yy_zz": [8.8, 8.8, 9.7], "supercells": {"small": {"atoms": 72, "nearest_image_Å": 10}, "main": {"atoms": 140, "nearest_image_Å": 12.4, "matrix": [[2, 4, -1], [1, -3, -1], [-4, -3, -1]], "k_point": [0.23, -0.23, 0.25]}, "large": {"atoms": 280, "nearest_image_Å": 16}}}, "notes_on_the_results": {"notes_with_values_in_HSE06_unless_they_name_another_method": ["S_O(+2) has more of the host's atoms off their sites than at 0, so its further carriers may be held by the rearranged host as much as by the defect."]}, "run_times": ["search of many r²SCAN relaxations, four at a time, in the small cell, 10 runs (72 to 73 atoms): 316 to 1,313 s each on 16 vCPUs (AMD EPYC).", "r²SCAN relaxation, in the main cell, 19 runs: 40 to 276 s each on 8 vCPUs (AMD EPYC).", "HSE06 band edges, in the primitive cell (4 atoms): 8 s on 32 vCPUs (AMD EPYC).", "r²SCAN band edges, in the primitive cell, 2 runs (4 atoms): 5 to 10 s each on 32 vCPUs (AMD EPYC).", "HSE06 relaxation, in the main cell, 11 runs: 5 to 33 s each on one H100.", "r²SCAN relaxation, in the large cell: 57 s on 32 vCPUs (AMD EPYC).", "r²SCAN relaxation, in the large cell: 5 s on one H100.", "PBE0 relaxation, in the main cell, 2 runs: 5 to 6 s each on one H100.", "PBE0 band edges, in the primitive cell (4 atoms): 7 s on 32 vCPUs (AMD EPYC)."]}